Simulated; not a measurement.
{"formula": "Ag7Zn", "space_group": "Fm-3m", "property": "plasma frequency and Fermi velocity", "method": {"name": "r²SCAN", "program": "The DFT code and BoltzTraP2 26.3.1", "known_error": "In our tests on 28 metals, its plasma frequencies missed the measured ones by 13% in the median and were mostly too high, most of all in the magnets Fe and FeSn, at 1.7 and 2.6 times the measured."}, "notes": ["BoltzTraP2 interpolated the bands from 364 irreducible k-points. The sums over the Fermi surface are at 300 K, without spin–orbit coupling. The plasma frequency is Drude's, unscreened. All electrons are taken to have one mean free path λ, which isn't calculated. Correlations that make electrons heavier are left out."], "structure": {"cell": {"a": 8.147}, "sites": [["Ag", "4a", 0, 0, 0], ["Ag", "24d", 0, 0.25, 0.25], ["Zn", "4b", 0.5, 0.5, 0.5]], "relaxed_in": "r²SCAN", "starting_structure": "a calculated one from the Alexandria database"}, "values": {"plasma_frequency_eV": 8.35, "rms_fermi_velocity_1e5_m_per_s": 13.3, "resistivity_times_mean_free_path_1e-16_ohm_m2": 9.63}, "ground_state": {"method": "r²SCAN", "program": "dft", "energy_above_hull_meV_per_atom": 12, "magnetic_order": "none"}, "notes_on_the_results": {"notes": ["On their own k-mesh, these sums have 0.26 states per eV and atom at the Fermi level."]}, "run_times": {"this_property": ["r²SCAN single point with band energies, 3 runs (8 atoms, 7×7×7 k-mesh): from 9 s (bands at 29 k-points) to 12 s (bands at 145 k-points) on 4 vCPUs (AMD EPYC), summing to 33 s.", "r²SCAN single point with band energies, 4 runs (8 atoms, 7×7×7 k-mesh): from 9 s (bands at 364 k-points) to 12 s (bands at 320 k-points) on 16 vCPUs (AMD EPYC), summing to 42 s.", "BoltzTraP2, band interpolation and Boltzmann transport, 4 runs (8 atoms, 4 bands): from 11 s (145 irreducible k-points) to 16 s (72 irreducible k-points) on 4 vCPUs (AMD EPYC), summing to 53 s.", "Together these used 17 vCPU-minutes."]}}